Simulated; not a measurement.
{"formula": "PaF4", "space_group": "P-42_1c", "property": "orbital make-up of the electronic states", "method": {"name": "r²SCAN, with Löwdin's projections of the states", "program": "our DFT code", "known_error": "In our tests on 61 crystals, our DFT code and VASP agreed within 0.05 eV on a centre and 1 point on a share nine times in ten, but another choice of orbitals often changes a share by 10 to 60% of itself, and typically moves a centre by 0.1 eV, or by 0.3 for an early metal's d and 0.7 for a metal's p."}, "notes": ["Our DFT code projects the states on free atoms' orbitals, made orthogonal by Löwdin's method, and our own script averages over energy, so counts and shares are approximate.", "A shell's centre is the mean energy of the middle 80% of its filled states, over all its element's atoms, and its marks are the means around their 10% and 90% points. Its count includes its share of the bonds, so a formally empty shell has one too.", "What a shell has below the lowest energy that is counted, as in the 2s bands of N, O and F, is left out, so its count can be short.", "Energies are from the valence-band top, and states are counted down to −12 eV. A shell may have gaps between its marks, so its centre is a mean and needn't be a level. Weight in a distant band can pull a mark far out, and the centre too.", "In reality the 5f states of Pa are much changed by spin–orbit coupling and by correlation, which are left out, so their figures are only a rough guide.", "The shares of the highest filled and the lowest empty state are means over any states that are degenerate with them. Those within 0.3 eV can differ, since a flatter band nearby can outweigh that state.", "The rest of the states lies in shells that aren't named, such as most elements' outer s, or in no orbital, as between the atoms. Most metals' empty p shells aren't projected on, so their neighbours' counts and shares take in part of that weight.", "The d shell of Pa is wide enough to take in part of the neighbours' states, so its weight in the filled states can be too high.", "The remaining notes are on the crystal's structure and ground state.", "Few compounds of Pa have been made, so a missing competing phase is likelier than usual.", "A partly filled 5f shell has several states in r²SCAN, and a calculation can end in one that is up to 0.1 eV per atom above the lowest, with another gap and another ranking of the magnetic orders.", "r²SCAN puts the filled 5f levels of protactinium too high and the empty ones too low, so the real gap may be much wider than r²SCAN's, as it was by 1.5 to 2 eV in our tests of three dioxides.", "With spin–orbit coupling a gap in r²SCAN is usually too narrow, so it needn't be nearer the real one than the gap without.", "r²SCAN can choose the wrong magnetic order, or give one to a crystal that really has none."], "caution": "The crystal's structure or ground state is in some doubt; see the notes after the results.", "structure": {"cell": {"a": 5.101, "c": 5.301}, "sites": [["Pa", "2a", 0, 0, 0], ["F", "8e", 0.17, 0.2568, 0.3289]], "relaxed_in": "r²SCAN", "starting_structure": "a calculated one from the Open Quantum Materials Database"}, "values": {"filled_shells": {"Pa 6d": {"electrons_per_atom": 1.1, "centre_eV": -7.8, "lower_mark_eV": -8.4, "upper_mark_eV": -6.5}, "Pa 5f": {"electrons_per_atom": 1.6, "centre_eV": -2.62, "lower_mark_eV": -7.5, "upper_mark_eV": -0.2}, "F 2p": {"electrons_per_atom": 5.4, "centre_eV": -6.64, "lower_mark_eV": -8.1, "upper_mark_eV": -5.6}}, "shares_within_0.3_eV_of_the_valence_band_top_percent": {"Pa 5f": 94, "F 2p": 4, "Pa 6d": 1, "the rest": 1}, "shares_within_0.3_eV_of_the_conduction_band_bottom_percent": {"Pa 5f": 94, "F 2p": 3, "Pa 6d": 2, "the rest": 1}, "shares_of_the_highest_filled_state_percent": {"Pa 5f": 90, "F 2p": 8, "the rest": 2}, "shares_of_the_lowest_empty_state_percent": {"Pa 5f": 97, "F 2p": 1, "Pa 6d": 1}, "other_spins_edge_below_the_valence_band_top_eV": 5.44, "other_spins_edge_above_the_conduction_band_bottom_eV": 0.66, "top_and_bottom_have_opposite_spins": false}, "ground_state": {"method": "r²SCAN", "program": "our DFT code", "energy_above_hull_meV_per_atom": 7, "magnetic_order": "ferromagnetic", "kind_of_order_is_decided_in_this_method": false}, "notes_on_the_results": {"notes": ["The remaining notes are on the crystal's structure and ground state.", "The crystal lies 7 meV per atom above another structure of this formula, one built by analogy with a form of ZrF₄, in space group P2_1/c.", "The ground state's moments on protactinium are the spins alone, without the orbital moments that spin–orbit coupling brings. The real moments on protactinium, and their order, may be quite different, or they may vanish.", "The magnetic order is undecided, since the lowest states are too close to rank with confidence.", "The gap depends on the order: in r²SCAN and on the same k-points, another state, with opposed spins and no net moment, has a gap that is 0.21 eV wider."]}, "run_times": {"this_property": ["Our DFT code, r²SCAN single point with density of states (10 atoms, 6×6×6 k-mesh, 11×11×11 k-mesh for the density of states, spin-polarised): 34 s on 16 vCPUs (Intel Xeon)."]}}